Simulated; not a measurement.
{"film": "organosilicate glass (SiCOH) with CH₂ as a quarter of its bridges", "gas": "Ne", "method": "Plane-wave PAW DFT in VASP 6.6.1, at Γ, in fixed periodic cells with one neutral molecule or atom of the gas. The learned potential PET-MAD-S 1.6, with D3, proposed the sites and paths, and chose the optimiser's steps. Any structure here was then relaxed on r²SCAN+rVV10's own forces, with a cutoff of 400 eV and VASP's standard PAW datasets for most non-metals. Those settings also gave the vibrations, and leave multiple bonds such as N₂'s about 1% too long. Energies are single points at those structures, with more accurate datasets and a cutoff of 600 eV, in r²SCAN+rVV10, rev-vdW-DF2, PBE0-D3(BJ) and r²SCAN. The last lacks long-range dispersion, and any of them may prefer another site or path than the first's. Spin is assumed to be absent. Energies have no zero-point or thermal term, unless they say so.", "cells": "The film is modelled by 5 periodic cells, with no surface, which were chosen from 12 for a low energy and a wide gap. Each was built from chosen groups, with no dangling bond, by Wooten, Winer and Weaire's bond switching on our own rough springs, at a chosen 1.75 g/cm³, so its chemistry is assumed, and a deposited film has more defects. The learned potential PET-MAD-S 1.6 then relaxed each, with or without a brief anneal, and kept whichever of 50 or more local disturbances lowered it, and r²SCAN+rVV10 relaxed it to zero stress. This case tried 5 of them, with their atoms relaxed again in VASP.", "check_against_measurements": "This case has no verdict of its own. r²SCAN+rVV10's medians, with zero-point energy, were compared with measurements by marks that were set beforehand. Plain, melt-quenched amorphous SiO₂ passes, against silica glass. For He, Ne, H₂, O₂, Ar and N₂ the barriers to diffusion are off by 0.11 eV (14%) on average, and the permeabilities, at 200 to 1,000 °C, by a factor of 5. With Kr too, the permeabilities' activation energies are off by 0.16 eV (19%). Ar's barriers are too high, and O₂'s and N₂'s too low. SiO₂ of ordinary density that was built by bond switching is too open: its permeabilities are about 30 times too high, and their activation energies just miss their mark of 25%. A looser set of four barriers to diffusion, whose real films may differ from these cells, is off by 44%, and misses its mark of 35%. He's in amorphous ZrSiO₄ is within 1%, and water's is too low by under 10% in SiO₂ and by about a quarter in porous SiCOH, but H₂'s in hydrogenated carbon is six times too high. Against membranes that probably have pores or defects, with no mark, the activation energies of He and H₂ in SiC:H are six to eight times too high, and in the most methylated SiCOH, He's is about 20% too high and CO₂'s a third of the measured one. So a deposited film may pass a gas far more easily than these cells do.", "known_errors": "These are of the barrier to permeation in r²SCAN+rVV10, with percentages of the values' mean size. A case's cells scatter by 0.42 eV (37%) on average, as a standard deviation, so a median of five is itself rough. In cells of 22 films, nearly all of light elements, eight k-points or single points in a second code (our DFT code) each moved it by under 0.01 eV (under 1%) on average. Relaxing at the final settings moved it by 0.02 eV (1%), mostly through one cell that fell by a fifth. In the learned potential, eight copies of the cell with one molecule lowered it by 0.04 eV (3%) on average, and by up to 0.12 eV, in the 20 that converged. A harder search from another seed gave the same value, to 0.03 eV, in 24 of 28 cells, a lower one in two, a higher one in one, and no path in one. ", "film_alone": {"atoms_in_a_cell": {"Si": 32, "C": 16, "O": 48, "H": 32}, "density_g_per_cm3": 1.84, "median_gap_at_Γ_eV": {"r²SCAN+rVV10": 5.43, "rev-vdW-DF2": 4.61, "PBE0-D3(BJ)": 7.08, "r²SCAN": 5.59}}, "definitions": "A cell's path is the lowest that was found on which the gas can go on without end, in any one direction, through the periodic film. A window is a narrow place between two voids, and a top is a maximum of the energy along a path. The barrier to permeation is the highest top's energy minus the free gas's, and is negative where the whole path lies below that. The barrier to diffusion is that top's energy minus the cell's lowest site's, for a gas that has come to equilibrium among the sites. The gas has to stay whole, with no new covalent bond, though it may bind to a metal's ion, and H₂O, NH₃, HF and H₂ to any cation. Nothing here includes pinholes, cracks, grain boundaries, pores wider than a cell or transport after a reaction, any of which can carry far more in a real film. The potential searched the windows, dropping any hop in which the gas reacts, and it alone shows that a path joins up. DFT converged those of its tops that could be the highest, and their rivals, and then relaxed to both sides of the highest. A ring is a loop of the film's bonds at that top. The gas is followed in straight lines from the top to the minima on both sides, and may cross the smallest ring well before or after the top, which counts only if that ring is still whole. A larger ring is also named if one was found around the gas at the top. A top's lowest vibration is taken for the one along the path, and is left out. The gas's vibrations are harmonic, with the film held. One whose force constant is negative or under 0.05 eV/Å² is listed as soft, and is raised to that wherever it's used. The film's strain energy is that of its atoms as they stand, with the gas taken away, minus the relaxed film's. Two of the film's atoms count as bonded up to 0.33 Å beyond their covalent radii's sum, but not a metal to a metal, Si or Ge, nor two cations that only share an edge. A bond is listed as broken or made only if their distance also changes by more than 0.5 Å.", "cells_with_a_value": 5, "median_barrier_to_permeation_eV": {"r²SCAN+rVV10": 0.17, "rev-vdW-DF2": 0.33, "PBE0-D3(BJ)": 0.28, "r²SCAN": 0.27}, "methods_with_dispersion_agree_on_that": {"on_the_sign": true, "spread_eV": 0.16, "as_a_percent_of_r²SCAN+rVV10's": 94}, "median_barrier_to_diffusion_eV": {"r²SCAN+rVV10": 0.31, "rev-vdW-DF2": 0.41, "PBE0-D3(BJ)": 0.35, "r²SCAN": 0.33}, "r²SCAN+rVV10's_medians_with_the_gas's_zero-point_energy_eV": {"permeation": 0.19, "diffusion": 0.32}, "rough_permeability": {"about": "By transition-state theory at each cell's highest top alone: (kT/h) × (q_top/q_gas) × exp(−E/kT) × L²/(3V) ÷ RT. E is the barrier to permeation with no zero-point energy, L the path's repeat and V the cell's volume. q_top is the partition function of the gas's vibrations there, less the lowest, and q_gas the free ideal gas's in a unit volume, both from the bottoms of their wells. Every method takes r²SCAN+rVV10's vibrations. For a dilute gas, the flux through a film is this times the difference in pressure, divided by the thickness. It leaves out other paths and tops, tunnelling, the film's own motion and any change in the film on heating. It's therefore uncertain by a power of ten at best, and by many where the barrier is high, the film is cold or the cells differ.", "median_log10_of_mol_per_m_s_Pa": {"25 °C": {"r²SCAN+rVV10": -16.4, "rev-vdW-DF2": -19.2, "PBE0-D3(BJ)": -18.3, "r²SCAN": -18.1}, "200 °C": {"r²SCAN+rVV10": -15.2, "rev-vdW-DF2": -17.0, "PBE0-D3(BJ)": -16.4, "r²SCAN": -16.3}, "400 °C": {"r²SCAN+rVV10": -14.6, "rev-vdW-DF2": -15.8, "PBE0-D3(BJ)": -15.5, "r²SCAN": -15.4}}, "r²SCAN+rVV10's_in_each_cell": {"25 °C": [-19.2, -16.4, -14.3, -15.2, -21.4], "200 °C": [-17.2, -15.2, -13.9, -14.6, -18.6], "400 °C": [-16.2, -14.6, -13.7, -14.3, -17.1]}}, "by_cell": {"cell 1": {"search": "The potential tried 73 windows and relaxed 23 hops among 25 sites, in 10,411 force calls. The path repeats after 12.2 Å. DFT was run at 1 of its 6 tops, and at 1 of rival paths.", "highest_top": {"energy_above_the_free_gas_eV": {"r²SCAN+rVV10": 0.3, "rev-vdW-DF2": 0.45, "PBE0-D3(BJ)": 0.43, "r²SCAN": 0.4}, "r²SCAN+rVV10": {"it_is": "a converged saddle", "zero-point_energy_above_the_free_gas's_eV": 0.03, "gas's_wavenumbers_per_cm": [170, 260], "nearest_contacts_Å": "Ne···H 2.24, Ne···O 2.47, Ne···H 2.55, Ne···O 2.57, Ne···C 2.60, Ne···O 2.61", "gas's_Bader_charge": -0.03, "from_its_centre_to_the_untouched_film's_nearest_atom_Å": 2.15, "film's_largest_move_Å": "O 0.34", "film's_strain_energy_eV": 0.1, "film's_bonds_changed": "none", "film's_atoms_within_4_Å_of_that_centre": "H -0.25 -1.21 1.87; O 1.63 -0.16 -1.85; H -0.08 0.40 2.52; O -0.75 0.96 -2.26; C -0.77 -0.45 2.45; O -2.21 1.28 0.53; O 2.39 -1.19 0.54; Si -2.35 0.04 1.62; Si 0.82 0.95 -2.75; Si 2.83 -0.80 -0.98; H -2.37 -2.24 0.82; O -2.73 -0.82 -1.87; H 1.00 3.02 -1.55; Si -2.19 0.40 -2.77; C -3.14 -1.46 0.85; C 1.57 2.61 -2.39"}}, "barrier_to_diffusion_eV": {"r²SCAN+rVV10": 0.43, "rev-vdW-DF2": 0.53, "PBE0-D3(BJ)": 0.5, "r²SCAN": 0.46}, "the_step_across_that_top_in_r²SCAN+rVV10": {"gas's_move_Å": 5.4, "film's_largest_move_Å": 0.1, "smallest_ring_found_that_the_gas_passes_through": "Si₈C₂O₆", "top_above_the_minima_on_its_two_sides,_at_the_relaxations'_settings_eV": [0.43, 0.41]}}, "cell 2": {"search": "The potential tried 71 windows and relaxed 20 hops among 19 sites, in 9,310 force calls. The path repeats after 16.3 Å. DFT was run at 1 of its 4 tops, and at 1 of rival paths.", "highest_top": {"energy_above_the_free_gas_eV": {"r²SCAN+rVV10": 0.17, "rev-vdW-DF2": 0.33, "PBE0-D3(BJ)": 0.28, "r²SCAN": 0.27}, "r²SCAN+rVV10": {"it_is": "a converged saddle", "zero-point_energy_above_the_free_gas's_eV": 0.02, "gas's_wavenumbers_per_cm": [100, 210], "nearest_contacts_Å": "Ne···H 2.34, Ne···H 2.42, Ne···O 2.61, Ne···O 2.67, Ne···O 2.74, Ne···C 2.78", "gas's_Bader_charge": -0.03, "from_its_centre_to_the_untouched_film's_nearest_atom_Å": 1.51, "film's_largest_move_Å": "H 0.95", "film's_strain_energy_eV": 0.15, "film's_bonds_changed": "none", "film's_atoms_within_4_Å_of_that_centre": "H 2.00 -1.22 -0.07; H 1.26 2.07 -0.02; O -2.56 -0.29 -0.42; O -1.08 1.01 -2.22; O 0.90 0.81 2.46; C 2.61 -0.68 0.66; Si 1.68 -0.61 2.25; O -1.46 -2.62 0.23; O 0.60 -1.82 2.38; Si -2.35 0.01 -2.01; C 2.27 2.29 -0.40; Si -2.87 -1.76 0.24; H -1.05 -1.89 -2.74; Si 3.40 0.81 -0.15; H -2.74 -0.88 2.49; H 3.47 -1.34 0.87; O 1.21 2.01 -3.03; Si -0.24 1.54 -3.50; C -2.09 -1.56 -2.91"}}, "barrier_to_diffusion_eV": {"r²SCAN+rVV10": 0.31, "rev-vdW-DF2": 0.41, "PBE0-D3(BJ)": 0.35, "r²SCAN": 0.33}, "the_step_across_that_top_in_r²SCAN+rVV10": {"gas's_move_Å": 7.5, "film's_largest_move_Å": 0.1, "smallest_ring_found_that_the_gas_passes_through": "Si₈C₂O₆", "top_above_the_minima_on_its_two_sides,_at_the_relaxations'_settings_eV": [0.3, 0.31]}}, "cell 3": {"search": "The potential tried 73 windows and relaxed 31 hops among 31 sites, in 7,949 force calls. The path repeats after 12.0 Å. DFT was run at 1 of its 4 tops, and at 3 of rival paths.", "highest_top": {"energy_above_the_free_gas_eV": {"r²SCAN+rVV10": 0.04, "rev-vdW-DF2": 0.12, "PBE0-D3(BJ)": 0.11, "r²SCAN": 0.12}, "r²SCAN+rVV10": {"it_is": "a converged saddle", "zero-point_energy_above_the_free_gas's_eV": 0.02, "gas's_wavenumbers_per_cm": [70, 190], "nearest_contacts_Å": "Ne···H 2.07, Ne···H 2.61, Ne···O 2.66, Ne···O 2.72, Ne···C 3.05, Ne···Si 3.17", "gas's_Bader_charge": -0.02, "from_its_centre_to_the_untouched_film's_nearest_atom_Å": 1.85, "film's_largest_move_Å": "H 0.33", "film's_strain_energy_eV": 0.04, "film's_bonds_changed": "none", "film's_atoms_within_4_Å_of_that_centre": "H 1.95 -0.03 0.70; H -0.44 -2.42 0.86; O -2.10 1.44 -0.78; O -2.21 -1.23 -1.02; C 3.00 0.17 0.50; Si -2.74 0.20 -1.60; H -2.85 -0.93 1.15; O -0.19 3.23 -1.06; C -0.87 -3.31 0.37; Si -1.71 -2.77 -1.20; O 2.31 2.55 -0.97; Si -1.75 3.03 -0.80; Si 3.25 1.22 -1.01; H 2.35 -2.61 -1.13; O 2.88 0.27 -2.31; H 3.40 0.69 1.38; O -0.75 -2.86 -2.51; O -2.32 0.32 -3.15; H -0.01 -3.93 0.09; H -2.82 2.04 1.94"}}, "barrier_to_diffusion_eV": {"r²SCAN+rVV10": 0.17, "rev-vdW-DF2": 0.17, "PBE0-D3(BJ)": 0.15, "r²SCAN": 0.16}, "the_step_across_that_top_in_r²SCAN+rVV10": {"gas's_move_Å": 4.3, "film's_largest_move_Å": 0.2, "smallest_ring_found_that_the_gas_passes_through": "Si₈O₈", "top_above_the_minima_on_its_two_sides,_at_the_relaxations'_settings_eV": [0.17, 0.15]}}, "cell 4": {"search": "The potential tried 73 windows and relaxed 33 hops among 28 sites, in 8,981 force calls. The path repeats after 11.8 Å. DFT was run at 4 of its 7 tops, and at 2 of rival paths.", "highest_top": {"energy_above_the_free_gas_eV": {"r²SCAN+rVV10": 0.07, "rev-vdW-DF2": 0.21, "PBE0-D3(BJ)": 0.19, "r²SCAN": 0.17}, "r²SCAN+rVV10": {"it_is": "a converged saddle", "zero-point_energy_above_the_free_gas's_eV": 0.02, "gas's_wavenumbers_per_cm": [150, 190], "nearest_contacts_Å": "Ne···O 2.57, Ne···O 2.63, Ne···O 2.65, Ne···O 2.71, Ne···O 2.82, Ne···Si 2.90", "gas's_Bader_charge": -0.02, "from_its_centre_to_the_untouched_film's_nearest_atom_Å": 2.46, "film's_largest_move_Å": "O 0.13", "film's_strain_energy_eV": 0.04, "film's_bonds_changed": "none", "film's_atoms_within_4_Å_of_that_centre": "O 1.16 2.29 -0.23; O 0.82 -1.33 2.12; O -1.07 -2.29 -0.79; O -2.13 0.00 -1.68; O 1.32 1.28 2.14; Si -1.44 -1.41 -2.08; O -0.61 2.08 -2.23; O -0.10 -1.14 -2.97; Si 1.69 -0.15 2.78; Si 2.09 2.27 1.09; Si 0.46 3.05 -1.46; Si -2.15 1.56 -2.17; Si -0.27 -3.63 -0.38; H 3.70 0.92 -0.10; Si 0.60 -2.90 2.44; O -0.20 -3.63 1.24; O 1.20 -3.61 -1.05; H -3.59 -0.95 1.39"}}, "barrier_to_diffusion_eV": {"r²SCAN+rVV10": 0.21, "rev-vdW-DF2": 0.28, "PBE0-D3(BJ)": 0.24, "r²SCAN": 0.21}, "the_step_across_that_top_in_r²SCAN+rVV10": {"gas's_move_Å": 4.6, "film's_largest_move_Å": 0.1, "smallest_ring_found_that_the_gas_passes_through": "Si₇O₇", "top_above_the_minima_on_its_two_sides,_at_the_relaxations'_settings_eV": [0.18, 0.2]}}, "cell 5": {"search": "The potential tried 72 windows and relaxed 26 hops among 26 sites, in 11,266 force calls. The path repeats after 12.0 Å. DFT was run at 1 of its 4 tops, and at 1 of rival paths.", "highest_top": {"energy_above_the_free_gas_eV": {"r²SCAN+rVV10": 0.44, "rev-vdW-DF2": 0.51, "PBE0-D3(BJ)": 0.56, "r²SCAN": 0.54}, "r²SCAN+rVV10": {"it_is": "a converged saddle", "zero-point_energy_above_the_free_gas's_eV": 0.02, "gas's_wavenumbers_per_cm": [150, 200], "nearest_contacts_Å": "Ne···H 2.08, Ne···H 2.17, Ne···H 2.24, Ne···H 2.26, Ne···C 2.75, Ne···O 2.87", "gas's_Bader_charge": -0.03, "from_its_centre_to_the_untouched_film's_nearest_atom_Å": 1.0, "film's_largest_move_Å": "H 1.54", "film's_strain_energy_eV": 0.34, "film's_bonds_changed": "none", "film's_atoms_within_4_Å_of_that_centre": "H 1.57 0.97 0.97; H -0.72 -0.32 -2.02; H -0.38 -2.18 0.30; H -0.28 0.81 2.09; C -0.86 0.63 -2.53; O 1.96 1.06 -1.81; C -1.13 0.42 2.66; C -1.21 -2.50 0.95; C 2.60 1.33 0.98; Si 0.65 1.71 -2.54; Si -1.31 -1.43 2.51; O -2.76 1.55 -0.45; H -2.01 0.97 2.29; Si -2.50 1.31 -2.06; Si 3.14 1.56 -0.79; O 0.38 3.12 -1.77; O -2.97 -1.93 -1.17; H 2.56 2.32 1.46; H -1.02 0.37 -3.59; H -0.84 -3.43 1.42; O 0.04 -1.94 3.30"}}, "barrier_to_diffusion_eV": {"r²SCAN+rVV10": 0.59, "rev-vdW-DF2": 0.59, "PBE0-D3(BJ)": 0.64, "r²SCAN": 0.6}, "the_step_across_that_top_in_r²SCAN+rVV10": {"gas's_move_Å": 7.2, "film's_largest_move_Å": 0.0, "smallest_ring_found_that_the_gas_passes_through": "Si₉C₃O₆", "top_above_the_minima_on_its_two_sides,_at_the_relaxations'_settings_eV": [0.57, 0.59]}}}, "run_times": ["r²SCAN+rVV10 relaxation and vibrations of the free gas, in VASP (1 atoms): 50 s on 16 vCPUs (AMD EPYC).", "single points in r²SCAN+rVV10, then rev-vdW-DF2, then r²SCAN, then PBE0-D3(BJ), in VASP, 16 runs (1 to 129 atoms): 209 to 1,992 s each on 16 vCPUs (AMD EPYC, Intel Xeon).", "r²SCAN+rVV10 relaxation of the film alone, in VASP, 7 runs (128 atoms): 177 to 462 s each on 16 vCPUs (AMD EPYC, Intel Xeon).", "the search for sites and paths with the learned potential PET-MAD-S 1.6, 5 runs (129 atoms): 1,464 to 2,820 s each on 16 vCPUs (AMD EPYC, Intel Xeon).", "r²SCAN+rVV10 relaxation of the gas at a site, in VASP, 20 runs (129 atoms): 159 to 690 s each on 16 vCPUs (AMD EPYC, Intel Xeon).", "r²SCAN+rVV10 search for the saddle at a top, in VASP, 16 runs (129 atoms): 360 to 1,217 s each on 16 vCPUs (AMD EPYC, Intel Xeon).", "r²SCAN+rVV10 relaxations from both sides of the highest top, in VASP, 5 runs (129 atoms): 1,003 to 2,255 s each on 16 vCPUs (AMD EPYC, Intel Xeon).", "single points in r²SCAN+rVV10, in VASP, 10 runs (128 atoms): 157 to 427 s each on 16 vCPUs (AMD EPYC, Intel Xeon).", "r²SCAN+rVV10 vibrations of the gas in the held film, in VASP, 10 runs (129 atoms): 369 to 693 s each on 16 vCPUs (AMD EPYC, Intel Xeon)."]}